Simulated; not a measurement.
{"formula": "CaNiAs2O7", "space_group": "P2_1/c", "property": "altermagnetism and spin splitting", "method": {"name": "r²SCAN+U (U = 2.4 eV on Ni)", "program": "dft", "known_error": "Its classing of a given order agreed with a second analysis for all 137 antiferromagnets in our tests, so it is as sure as the calculated order and structure."}, "notes": ["The remaining notes are on the crystal's structure and ground state.", "In our tests on oxides of divalent Mn or Ni, the gap in r²SCAN with a U was mostly too narrow, by up to 1.8 eV.", "r²SCAN+U can choose the wrong magnetic order, or give one to a crystal that really has none."], "values": {"is_altermagnet": false, "largest_spin_moment_within_a_sphere_μB": 1.7, "best_other_order_less_best_altermagnet_meV_per_magnetic_atom": -1.6}, "structure": {"cell": {"a": 7.338, "b": 8.93, "c": 9.3, "beta": 110.66}, "sites": [["Ca", "4e", 0.2438, 0.0636, 0.055], ["Ni", "4e", 0.3033, 0.0575, 0.6942], ["As", "4e", 0.0849, 0.7383, 0.7732], ["As", "4e", 0.4858, 0.6995, 0.0508], ["O", "4e", 0.0767, 0.6393, 0.6189], ["O", "4e", 0.1265, 0.2331, 0.6965], ["O", "4e", 0.1673, 0.5852, 0.2911], ["O", "4e", 0.2517, 0.6434, 0.9338], ["O", "4e", 0.3565, 0.1882, 0.5414], ["O", "4e", 0.4818, 0.083, 0.3028], ["O", "4e", 0.4965, 0.6191, 0.6003]], "relaxed_in": "r²SCAN+U (U = 2.4 eV on Ni)", "starting_structure": "a calculated one from the Materials Project"}, "ground_state": {"method": "r²SCAN+U", "program": "dft", "energy_above_hull_meV_per_atom": 19, "magnetic_order": "antiferromagnetic"}, "notes_on_the_results": {"notes": ["In the calculated order, spins are opposed in all of the Ni–Ni pairs at 4.75 Å and in all at 5.22 Å. The real crystal's pattern can be another.", "It isn't an altermagnet, since an inversion takes one spin's atoms to the other's, which makes the two spins' bands the same at every k-point. Of the orders that were searched, the best altermagnet lies 1.6 meV per Ni higher. That compares the best order of each sort on the structure and k-points of the search's rougher runs, and so leaves out what each gains by relaxing."]}}